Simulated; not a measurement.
{"formula": "CuHg2BS4", "space_group": "I-4", "property": "relaxed structure and formation energy", "method": {"name": "r²SCAN", "program": "dft", "known_error": "On compounds other than oxides and halides in our tests, it missed measured formation enthalpies by 0.06 eV per atom and volumes by 1.6% on average. Its competing phases and elements may have used one too. Put on one zero, their energies agreed within 0.13 meV per atom in nine of ten, but about one magnetic run in fifty ended in another state."}, "notes": ["A learned potential took the relaxation's first steps, and DFT finished it. No distortion of lower symmetry was looked for, except any that an order of spins or orbitals brings, so the crystal may be unstable against one.", "The values with spin–orbit coupling rest on a further run, with no atom moved. All the others leave it out.", "The hull is built from a list of measured and predicted phases of these elements, in the same method. Most of those were relaxed by a learned potential and then loosely by DFT, which in a few left the potential's cell as it was.", "In our tests the cohesive energies of 22 transition metals missed by 0.4 eV per atom on average, and a compound carries its elements' errors in proportion.", "A label such as Hg1 counts that element's sites, in the structure's order.", "Our list of phases has no other structure of this formula, so none was compared.", "r²SCAN puts Cu's and Ag's filled d levels too high, so such a compound's gap is typically 0.6 to 1.1 eV too narrow, and can close."], "caution": "Some of these results are doubtful; see the notes after them.", "structure": {"cell": {"a": 5.493, "c": 10.195}, "sites": [["Cu", "2a", 0, 0, 0], ["Hg", "2b", 0, 0, 0.5], ["Hg", "2c", 0, 0.5, 0.25], ["B", "2d", 0, 0.5, 0.75], ["S", "8g", 0.1786, 0.2794, 0.8638]], "relaxed_in": "r²SCAN", "before_relaxation": {"source": "a calculated one from the Alexandria database", "space_group": "I-4", "cell": {"a": 5.541, "c": 10.303}, "sites": [["Cu", "2a", 0, 0, 0], ["Hg", "2b", 0, 0, 0.5], ["Hg", "2c", 0, 0.5, 0.25], ["B", "2d", 0, 0.5, 0.75], ["S", "8g", 0.1765, 0.2806, 0.8634]]}}, "values": {"formation_energy_eV_per_atom": -0.309, "energy_above_hull_meV_per_atom": 34, "cohesive_energy_eV_per_atom": 3.16, "band_gap_eV": 0.44, "gap_is_direct": true, "least_direct_gap_eV": 0.44, "density_g_per_cm3": 6.52, "volume_Å3_per_atom": 19.22, "magnetic_order": "none", "formation_energy_with_spin_orbit_eV_per_atom": -0.316, "band_gap_with_spin_orbit_eV": 0.43, "least_direct_gap_with_spin_orbit_eV": 0.43, "dimensions_of_bonding": 3, "is_polar": false, "nearest_neighbours_Å": {"B–S": 1.94, "Cu–S": 2.29, "Hg–S": 2.55}, "neighbours": {"Cu": "4 S at 2.29 Å [CuS₄ tetrahedron, angles 105 to 112°]", "Hg1": "4 S at 2.55 Å [HgS₄ tetrahedron, angles 107 to 114°]", "Hg2": "4 S at 2.61 Å [HgS₄ tetrahedron, angles 101 to 127°]", "B": "4 S at 1.94 Å", "S": "1 B at 1.94 Å, 1 Cu at 2.29 Å and 2 Hg at 2.55 and 2.61 Å"}, "shortest_distances_of_other_pairs_Å": {"Cu–Hg": 3.75, "Hg–Hg": 3.75}, "lowest_mixture_of_other_formulas": [{"formula": "HgS", "space_group": "P3_221", "share_of_atoms": 0.5, "formation_energy_eV_per_atom": -0.24, "structure_is_from": "the Materials Project"}, {"formula": "CuBS2", "space_group": "I-42d", "share_of_atoms": 0.5, "formation_energy_eV_per_atom": -0.446, "structure_is_from": "the Materials Project"}], "energy_above_that_mixture_meV_per_atom": 34}, "notes_on_the_results": {"notes": ["With a gap as narrow as this crystal's, r²SCAN can put the wrong valley lowest, as it does in Ge.", "Through its 4 S, Cu shares corners with 8 Hg and 4 B. Through its 4 S, each Hg shares corners with 4 Cu, 4 Hg (Hg–S–Hg 93°) and 4 B. Through its 4 S, B shares corners with 4 Cu and 8 Hg.", "The formation energy is relative to fcc Cu, solid Hg, α-rhombohedral B and orthorhombic S₈.", "No moments survive from a start with parallel spins.", "The band gap is direct, at Γ.", "Spin–orbit coupling changes the gap by at most a third, and on average narrows the direct gaps by under a third of the least one, so the bands are taken not to be inverted by it."]}, "run_times": {"relaxation_and_ground_state": ["The learned potential PET-MAD, first guess at the structure, which DFT may not use (8 atoms): 9 s on 4 vCPUs (AMD EPYC).", "r²SCAN single point, 4 runs (8 atoms): from 7 s (75 k-points) to 12 s (245 k-points) on 4 vCPUs (AMD EPYC), summing to 41 s.", "r²SCAN relaxation (8 atoms, 128 k-points, 4 steps): 12 s on 4 vCPUs (AMD EPYC).", "r²SCAN single point with band energies, 2 runs (8 atoms, 144 k-points): 9 s (bands at 3 k-points) and 24 s (bands at 126 k-points) on 4 vCPUs (AMD EPYC).", "r²SCAN+SOC single point with band energies (8 atoms, 75 k-points, bands at 8 k-points): 19 s on 4 vCPUs (AMD EPYC).", "r²SCAN+SOC single point with band energies (8 atoms, 75 k-points, with a search for the band edges over many further k-points): 13 s on 16 vCPUs (AMD EPYC).", "Together these used 11 vCPU-minutes."]}}